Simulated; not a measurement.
{"formula": "(NH4)2NbCl6", "space_group": "Fm-3m", "property": "effective masses", "method": {"name": "r²SCAN+rVV10 without spin–orbit coupling or phonons, as the bare bands' conductivity masses, averaged over each edge's carriers at 300 K", "program": "The DFT code and BoltzTraP2 26.3.1"}, "notes": ["The distance to the next band is the least at one k-point, among the states within 0.1 eV of the edge.", "The masses are averaged over magnetic domains.", "A density-of-states mass is that of one band with both spins which would hold as many carriers.", "The moments are held in their order, which a real crystal may have lost at 300 K. Another order, even of nearly the same energy, can halve or double a heavy mass.", "Coordinates of k are in the reciprocal axes of the conventional cell.", "The remaining notes are on the crystal's structure and ground state.", "Without a U, the gap in r²SCAN+rVV10 of a compound with moments on an open d shell can be several times too narrow.", "r²SCAN+rVV10 can choose the wrong magnetic order, or give one to a crystal that really has none."], "caution": "Some of these results are doubtful; see the notes after them.", "values": {"electron_mass_mₑ": 2.4, "electron_density_of_states_mass_mₑ": 2.4, "effective_density_of_conduction_states_at_300_K_per_cm3": 9.4e+19, "conduction_bottom_at": "Γ", "distance_to_the_next_conduction_band_of_its_spin_eV": 0.0, "distance_to_the_conduction_bottom_of_the_other_spin_eV": 0.47, "hole_mass_mₑ": 4.6, "hole_density_of_states_mass_mₑ": 7.7, "effective_density_of_valence_states_at_300_K_per_cm3": 5.4e+20, "valence_top_at": "near k = (0.94, 0.5, 0.06)", "distance_to_the_next_valence_band_of_its_spin_eV": 2.39, "distance_to_the_valence_top_of_the_other_spin_eV": 2.41}, "structure": {"cell": {"a": 9.859}, "sites": [["N", "8c", 0.25, 0.25, 0.25], ["H", "32f", 0.3101, 0.3101, 0.3101], ["Nb", "4a", 0, 0, 0], ["Cl", "24e", 0.2453, 0, 0]], "relaxed_in": "r²SCAN+rVV10", "starting_structure": "a calculated one, made by putting other elements into a structure from the Materials Project or the Crystallography Open Database and relaxing it with the learned potential PET-OMat"}, "ground_state": {"method": "r²SCAN+rVV10", "program": "dft", "energy_above_hull_meV_per_atom": 0, "magnetic_order": "ferromagnetic"}, "notes_on_the_results": {"notes": ["Two bands of one spin meet at the conduction bottom, to within 5 meV.", "The gap of these bands, 0.27 eV, is well under HSE06's, 1.44, so their edges may be other states than the real ones, or have other shapes.", "The remaining notes are on the crystal's structure and ground state.", "A distortion to a lower symmetry strains the crystal by up to 1.1% and shifts atoms by up to 0.03 Å, which is averaged out in the structure that is given."], "on_the_method": {"known_error": "We have no test on magnets or on crystals of molecules or on bands as narrow as its holes', whose masses depend strongly on the functional, and whose real carriers often hop as small polarons."}}, "run_times": {"this_property": ["r²SCAN+rVV10 single point with band energies, 6 runs (17 atoms, 196 k-points, spin-polarised): from 10 s (bands at 32 k-points) to 34 s (bands at 320 k-points) on 16 vCPUs (Intel Xeon), summing to 2.4 min.", "BoltzTraP2, band interpolation and Boltzmann transport (17 atoms, 5 bands, 395 irreducible k-points): 8 s on 4 vCPUs (Intel Xeon).", "Together these used 38 vCPU-minutes."]}}